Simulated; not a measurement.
{"formula": "Ca3Mn2O7", "space_group": "I4/mmm", "property": "Raman spectrum", "method": {"name": "harmonic modes at Γ, from force constants by displacements in r²SCAN+U, and Raman tensors by perturbation theory in PBEsol, with Placzek's formula for a powder's areas at 532 nm and 300 K, off resonance", "program": "The DFT code, with our own scripts for the modes, their symmetries and their areas", "known_error": "In our tests on 11 magnets with a gap, ten of them with a U, half of 62 measured Raman lines were met within 1.2%, and nine in ten within 3.8%."}, "notes": ["Strongest means of largest area. Widths aren't calculated, and a narrow line may stand taller.", "At third order the DFT code takes a magnet only in a GGA without a U, whose gap is usually far too narrow, and the response may then be several times too large.", "Only a few kinds of bond are examined in naming a mode's motion, so it may also stretch others.", "The magnetic order has less symmetry than the atoms, and the modes are averaged over its domains, so any splitting that it causes is left out.", "Scattering by magnons is left out.", "Wavevectors q are in the reciprocal axes of the conventional cell.", "The remaining notes are on the crystal's structure and ground state.", "A real form can lie above another if it is made at high pressure or temperature. DFT can also misrank two forms, as r²SCAN puts rutile above anatase, and hcp Co above bcc.", "In our tests on oxides, the gap in r²SCAN with a U missed measured ones by 0.5 eV on average, and was about as often too wide as too narrow.", "r²SCAN+U can choose the wrong magnetic order, or give one to a crystal that really has none."], "caution": "Some of these results are doubtful; see the notes after them.", "structure": {"cell": {"a": 3.713, "c": 19.227}, "sites": [["Ca", "2a", 0, 0, 0], ["Ca", "4e", 0, 0, 0.1844], ["Mn", "4e", 0, 0, 0.4007], ["O", "2b", 0, 0, 0.5], ["O", "4e", 0, 0, 0.3028], ["O", "8g", 0, 0.5, 0.098]], "relaxed_in": "r²SCAN+U (U = 1.7 eV on Mn)", "starting_structure": "a calculated one from the Materials Project"}, "values": {"lines_allowed_by_symmetry": 10, "strongest_line_cm-1": null, "strongest_line_percent_of_area": null, "strongest_line_efficiency_1e-9_per_cm_per_sr": null, "total_efficiency_1e-9_per_cm_per_sr": null, "lines": [{"frequency_cm-1": 124, "symmetry": "Eg", "area_percent_of_strongest": null, "kinetic_energy_and_motion": "Ca 45%, Mn 28%, O 27%"}, {"frequency_cm-1": 182, "symmetry": "Eg", "area_percent_of_strongest": null, "kinetic_energy_and_motion": "Ca 48%, O 34%, Mn 18%"}, {"frequency_cm-1": 231, "symmetry": "A1g", "area_percent_of_strongest": null, "kinetic_energy_and_motion": "Mn 49%, O 43%"}, {"frequency_cm-1": 281, "symmetry": "Eg", "area_percent_of_strongest": null, "kinetic_energy_and_motion": "O 93%"}, {"frequency_cm-1": 286, "symmetry": "B1g", "area_percent_of_strongest": null, "kinetic_energy_and_motion": "O 100%"}, {"frequency_cm-1": 291, "symmetry": "A1g", "area_percent_of_strongest": null, "kinetic_energy_and_motion": "Ca 87%"}, {"frequency_cm-1": 333, "symmetry": "Eg", "area_percent_of_strongest": null, "kinetic_energy_and_motion": "O 50%, Mn 49%"}, {"frequency_cm-1": 458, "symmetry": "A1g", "area_percent_of_strongest": null, "kinetic_energy_and_motion": "O 72%, Mn 24%"}, {"frequency_cm-1": 599, "symmetry": "Eg", "area_percent_of_strongest": null, "kinetic_energy_and_motion": "O 96%; stretches Mn–O"}, {"frequency_cm-1": 655, "symmetry": "A1g", "area_percent_of_strongest": null, "kinetic_energy_and_motion": "O 85%; stretches Mn–O"}], "optical_modes_by_where_symmetry_allows_them": {"Raman": "4A1g + B1g + 5Eg", "infrared": "5A2u + 6Eu", "neither Raman nor infrared": "B2u"}, "mean_electronic_permittivity_in_PBEsol": null}, "ground_state": {"method": "r²SCAN+U", "program": "dft", "energy_above_hull_meV_per_atom": 24, "magnetic_order": "antiferromagnetic"}, "notes_on_the_results": {"notes": ["The program's own bound on the numerical error of the Raman tensors, in PBEsol, stayed over a quarter of their largest entry on the meshes that were tried. So the lines' areas, the permittivity and any longitudinal frequency are unsettled, and nothing that rests on them counts as a value.", "By the unsettled areas, the line of largest area, at 655 cm⁻¹ and of symmetry A1g, has an efficiency of 1048 × 10⁻⁹ per cm and steradian, and 47% of the area of all the lines. Together, they have 2217 × 10⁻⁹ per cm and steradian.", "In the vibration at 655 cm⁻¹, with the largest move of an atom taken as 0.1 Å, the first-order changes of length include −0.02 to +0.12 Å for Mn–O (1.86 to 1.91 Å long, and changing most at 1.88) and −0.09 to +0.01 Å for Ca–O (2.27 to 2.64 Å long, and changing most at 2.27).", "For the three strongest lines by the unsettled areas, the sites with at least 15% of the kinetic energy are: O2 (84%) in the A1g line at 655 cm⁻¹; O3 (62%) and Mn (24%) in the A1g line at 458 cm⁻¹; Ca2 (87%) in the A1g line at 291 cm⁻¹. An element's sites are numbered in the structure's order.", "The Raman tensors hadn't settled with the k-points and the real-space grids. The DFT code bounds their error by 43% of the largest entry, and a strength goes as their square.", "With a least direct gap of only 0.61 eV in PBEsol, the Raman strengths are rough, and in our test a gap of 1.2 eV gave ZnO the wrong strongest line. They grow fast as a gap narrows, so any error in the gap shows in them, and a laser of 2.33 eV that is near the real gap, or above it, gives other strengths, by resonance.", "Its harmonic spectrum, by frozen waves, has a mode of 163i cm⁻¹ at q = (1/2, 1/2, 0), so the crystal may distort at 0 K, and all of this is for the undistorted structure.", "The remaining notes are on the crystal's structure and ground state.", "Another structure of this formula, a measured one (COD 2012432) in space group Cmc2_1, lies 18 meV per atom below the crystal."]}, "run_times": {"this_property": ["r²SCAN+U finite-difference Γ-point phonons with their ground state (24 atoms, 120 k-points, spin-polarised): 17 min on 16 vCPUs (AMD EPYC).", "PBEsol single point, 2 runs (24 atoms, 36 k-points, spin-polarised): 14 to 17 s each on 4 vCPUs (Intel Xeon).", "PBEsol single point (24 atoms, 189 k-points, spin-polarised): 7 s on 16 vCPUs (AMD EPYC).", "PBEsol DFPT Raman tensors and χ⁽²⁾ with their ground state (24 atoms, 36 k-points, 192-point k-mesh for the field's response in a reduced basis, spin-polarised): 61 min on 32 vCPUs (Intel Xeon).", "PBEsol DFPT Raman tensors and χ⁽²⁾ with their ground state, stopped by an error (24 atoms, 6×6×6 k-mesh, spin-polarised): 24 min on 16 vCPUs (Intel Xeon).", "PBEsol single point with band energies, 2 runs (24 atoms, 189 k-points, spin-polarised): 8 s (bands at 8 k-points) and 17 s (bands at 100 k-points) on 16 vCPUs (AMD EPYC).", "Together these used 44 vCPU-hours."]}}